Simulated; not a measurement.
{"title": "S in place of Sb, by its depth in InSb(110)", "sort": "surface segregation", "process": "epitaxy on InSb from the vapour, or its doping, pretreatment or contamination", "equation": "S (deep) + Sb (shallow) → S (shallow) + Sb (deep)", "surface": "InSb(110): unreconstructed, and the face of cleavage rather than the usual one of growth. It is clean.", "series": [{"series": "surface segregation, as the crystal changes (dopant: S; its sublattice: anion sites; face: (110); cover: none)", "what_changes": "the crystal", "here": "InSb"}, {"series": "surface segregation, as the dopant changes (its sublattice: anion sites; crystal: InSb; face: (110); cover: none)", "what_changes": "the dopant", "here": "S"}], "method": {"slab": "The slab has 9 atomic layers, and was built at the bulk's r²SCAN+rVV10 lattice constants. Its lowest layer is held, as is the underside's ending of H. The top's reconstruction and cover were chosen, and weren't tested against others. The dopant was relaxed from the lattice's sites, and from those with four neighbours in the lattice also with one bond stretched. No other form, such as an interstitial, was searched for. For this record DFT relaxed all but the 24 held atoms of the slab's 120 (In₅₄Sb₅₃H₁₂S), in a periodic cell of 13.83 by 13.04 Å at 90° (1.80 nm²) that is 32.5 Å high.", "dft": "Plane-wave PAW DFT in our DFT code, with a cutoff of 510 eV (around which the plane waves fade out), a 2×2 mesh of k-points shifted from Γ by 0.5 and 0.5 of a step, Gaussian smearing of 0.02 eV and a dipole correction. Structures were converged on r²SCAN+rVV10's own forces, to 0.03 eV/Å unless a doubt says otherwise, by our optimiser, in which a learned potential only chooses the next point. Each energy is then a single point with a search for lower electronic states, magnetic ones included. The values in HSE06-D3(BJ), rev-vdW-DF2 and RPBE are such single points on r²SCAN+rVV10's structures, and not those methods' own minima or saddles. RPBE has no dispersion term, so can put a state that dispersion binds, as it does a large adsorbed molecule, far too high. The values on a finer k-mesh are single points on the same structures.", "search": "Each slab was relaxed by DFT from the built lattice, with no search for rebuilt forms, so a lower form may exist.", "warnings": "The optimiser's points go through the program's interface for dynamics, which can warn of a trajectory's energy whenever the search jumps to an unrelated structure. A real change of electronic state at a given structure shows against its single point, and is then listed as a doubt."}, "known_errors": ["This sort of step missed our check against measurements. Against 6 measured segregation enthalpies on Si(001) and Ge(001), r²SCAN+rVV10 was off by 0.29 eV on average (53% of their mean size), and too low in 4. On the same structures the error was 0.30 eV (53%) in HSE06-D3(BJ), 0.26 eV (47%) in rev-vdW-DF2, 0.28 eV (51%) in RPBE. Of 9 differences over 0.3 eV between those cases, r²SCAN+rVV10 had the right sign in 8, and was off by 0.39 eV (72%) on average. The references are all one laboratory's, from growth that may not have reached equilibrium, and no compound was checked.", "On our structures, mostly of non-metals, VASP's single points repeated 133 of r²SCAN+rVV10's barriers to 0.008 eV on average (1% of their mean size), and 159 reaction energies to 0.012 eV (1%). A finer k-mesh moved such values by under 0.01 eV on average (under 1%), and by 0.17 eV at most.", "Segregation energies can depend more on the k-mesh than that average, where the dopant gives a carrier. A dopant can also give its carrier to the surface's own states, and its energy then needn't have levelled off by the deep reference's layer.", "Energies are electronic ones, extrapolated to no smearing, with no zero-point, thermal or entropy terms and no spin–orbit coupling. They hold for this slab and coverage, and the slab's size wasn't varied for this case."], "values": [{"quantity": "segregation energy to the top atomic layer", "definition": "The neutral slab's energy with the S atom there, less that with it in the sixth atomic layer, so it's negative where the shallower site is favoured. There is one S atom to 180 Å² of the face, so neither state is the dilute bulk's.", "eV": {"r²SCAN+rVV10": -0.61, "HSE06-D3(BJ)": -0.78, "rev-vdW-DF2": -0.38, "RPBE": -0.41, "r²SCAN+rVV10 on a finer k-mesh": -0.5}, "agreement": "The slab's 3 methods with dispersion agree on the sign, and span 0.40 eV, or 66% of r²SCAN+rVV10's value. RPBE, without dispersion, has the same sign as r²SCAN+rVV10."}, {"quantity": "segregation energy to the second atomic layer", "definition": "As for the value before, at this site.", "eV": {"r²SCAN+rVV10": -0.24, "HSE06-D3(BJ)": -0.28, "rev-vdW-DF2": -0.12, "RPBE": -0.16, "r²SCAN+rVV10 on a finer k-mesh": -0.13}, "agreement": "The slab's 3 methods with dispersion agree on the sign, and span 0.16 eV, or 67% of r²SCAN+rVV10's value. RPBE, without dispersion, has the same sign as r²SCAN+rVV10."}, {"quantity": "segregation energy to the third atomic layer", "definition": "As for the value before, at this site.", "eV": {"r²SCAN+rVV10": 0.02, "HSE06-D3(BJ)": 0.0, "rev-vdW-DF2": 0.04, "RPBE": 0.06, "r²SCAN+rVV10 on a finer k-mesh": 0.02}, "agreement": "The slab's 3 methods with dispersion span 0.04 eV."}, {"quantity": "segregation energy to the fourth atomic layer", "definition": "As for the value before, at this site.", "eV": {"r²SCAN+rVV10": -0.06, "HSE06-D3(BJ)": -0.05, "rev-vdW-DF2": -0.05, "RPBE": -0.05, "r²SCAN+rVV10 on a finer k-mesh": -0.03}, "agreement": "The slab's 3 methods with dispersion agree on the sign, and span 0.01 eV. RPBE, without dispersion, has the same sign as r²SCAN+rVV10."}], "notes": ["HSE06-D3(BJ)'s values are less sure, since the program warned of the state “S in the third atomic layer” and the state “S in the sixth atomic layer” (gap may close)."], "states": {"about": "All of these are r²SCAN+rVV10's, unless a key names another method. An atom's number is its place in the cell, and a bonded neighbour is any atom within about 1.3 times the sum of the covalent radii, which at a saddle can be a mere contact. Atoms' moments are Hirshfeld's. A slab's gap and edges are those of the whole thin slab at its k-points, surface states and underside included, so they aren't the material's own. Those points omit Γ, so they can overstate even the slab's gap, and serve only to compare states. The dipole is the whole cell's, and is positive where its positive end is on top.", "each": [{"state": "S in the top atomic layer", "formula": "In₅₄Sb₅₃H₁₂S", "forms_relaxed_by_dft": 1, "bonded_neighbours_Å": {"S4": "In7 2.52, In16 2.53, In8 2.75"}, "bader_charges_e": {"S4": -0.97}, "moments_muB": {"cell": 1.0, "In8": 0.42, "Sb5": 0.19}, "gap_eV": {"r²SCAN+rVV10": 0.67, "HSE06-D3(BJ)": 0.85}, "band_edges_from_the_vacuum_eV": {"r²SCAN+rVV10": {"highest_filled": -4.55, "lowest_empty": -3.88}, "HSE06-D3(BJ)": {"highest_filled": -4.58, "lowest_empty": -3.73}}, "dipole_e_Å": 0.23, "positions_Å": "S4 2.21 4.76 25.49; In7 -0.03 5.86 25.16; In8 4.52 6.19 25.88; In16 2.29 3.17 23.52"}, {"state": "S in the second atomic layer", "formula": "In₅₄Sb₅₃H₁₂S", "forms_relaxed_by_dft": 2, "bonded_neighbours_Å": {"S20": "In32 2.62, In22 2.67, In23 2.67, In8 2.78"}, "bader_charges_e": {"S20": -0.99}, "moments_muB": {"cell": 1.0, "In8": 0.4, "Sb4": 0.14, "Sb5": 0.14}, "gap_eV": {"r²SCAN+rVV10": 0.61, "HSE06-D3(BJ)": 0.8}, "band_edges_from_the_vacuum_eV": {"r²SCAN+rVV10": {"highest_filled": -4.47, "lowest_empty": -3.86}, "HSE06-D3(BJ)": {"highest_filled": -4.5, "lowest_empty": -3.7}}, "dipole_e_Å": 0.12, "positions_Å": "In8 4.60 6.62 25.63; S20 4.61 8.09 23.27; In22 2.42 9.59 23.52; In23 6.80 9.59 23.52; In32 4.61 6.45 21.23"}, {"state": "S in the third atomic layer", "formula": "In₅₄Sb₅₃H₁₂S", "forms_relaxed_by_dft": 2, "bonded_neighbours_Å": {"S28": "In40 2.66, In16 2.70, In31 2.71, In32 2.71"}, "bader_charges_e": {"S28": -0.97}, "moments_muB": {"cell": 1.0}, "gap_eV": {"r²SCAN+rVV10": 0.1, "HSE06-D3(BJ)": 0.19}, "band_edges_from_the_vacuum_eV": {"r²SCAN+rVV10": {"highest_filled": -3.9, "lowest_empty": -3.8}, "HSE06-D3(BJ)": {"highest_filled": -3.8, "lowest_empty": -3.62}}, "dipole_e_Å": 0.25, "positions_Å": "In16 2.31 3.22 23.47; S28 2.30 4.70 21.21; In31 0.10 6.29 21.21; In32 4.51 6.29 21.21; In40 2.31 3.18 19.03"}, {"state": "S in the fourth atomic layer", "formula": "In₅₄Sb₅₃H₁₂S", "forms_relaxed_by_dft": 2, "bonded_neighbours_Å": {"S44": "In56 2.66, In47 2.69, In46 2.69, In32 2.71"}, "bader_charges_e": {"S44": -0.96}, "moments_muB": {"cell": 1.0}, "gap_eV": {"r²SCAN+rVV10": 0.11, "HSE06-D3(BJ)": 0.19}, "band_edges_from_the_vacuum_eV": {"r²SCAN+rVV10": {"highest_filled": -3.98, "lowest_empty": -3.87}, "HSE06-D3(BJ)": {"highest_filled": -3.9, "lowest_empty": -3.7}}, "dipole_e_Å": 0.14, "positions_Å": "In32 4.61 6.48 21.05; S44 4.61 8.06 18.85; In46 2.40 9.59 18.93; In47 6.82 9.59 18.93; In56 4.61 6.48 16.71"}, {"state": "S in the sixth atomic layer", "formula": "In₅₄Sb₅₃H₁₂S", "forms_relaxed_by_dft": 2, "bonded_neighbours_Å": {"S68": "In80 2.66, In56 2.68, In70 2.70, In71 2.70"}, "bader_charges_e": {"S68": -0.96}, "moments_muB": {"cell": 1.0}, "gap_eV": {"r²SCAN+rVV10": 0.08, "HSE06-D3(BJ)": 0.18}, "band_edges_from_the_vacuum_eV": {"HSE06-D3(BJ)": {"highest_filled": -3.81, "lowest_empty": -3.63}}, "dipole_e_Å": 0.18, "positions_Å": "In56 4.61 6.46 16.48; S68 4.61 7.99 14.28; In70 2.41 9.56 14.29; In71 6.81 9.56 14.29; In80 4.61 6.44 12.12"}]}, "run_times": ["r²SCAN+rVV10 relaxation in our DFT code, with the learned potential PET-MAD choosing the steps, 9 runs (120 atoms): 445 to 910 s each on 32 vCPUs (AMD EPYC, Intel Xeon).", "r²SCAN+rVV10 single point in our DFT code, with a search for lower electronic states, 9 runs (120 atoms): 165 to 287 s each on 32 vCPUs (AMD EPYC, Intel Xeon).", "rev-vdW-DF2 single point in our DFT code, with a search for lower electronic states, 5 runs (120 atoms): 169 to 1,038 s each on 32 vCPUs (AMD EPYC, Intel Xeon).", "RPBE single point in our DFT code, with a search for lower electronic states, 5 runs (120 atoms): 225 to 719 s each on 32 vCPUs (AMD EPYC, Intel Xeon).", "HSE06-D3(BJ) single point in our DFT code, with a search for lower electronic states, 2 runs (120 atoms): 904 to 1,165 s each on 60 vCPUs (AMD EPYC).", "r²SCAN+rVV10 single point in our DFT code, with a search for lower electronic states, 5 runs (120 atoms): 710 to 1,251 s each on 60 vCPUs (AMD EPYC, Intel Xeon).", "HSE06-D3(BJ) single point in our DFT code, with a search for lower electronic states, 3 runs (120 atoms): 45 to 50 s each on one H100."]}